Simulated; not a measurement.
{"series": "A free film of a compound in the phase monoclinic (P2₁/c) with (110) faces, 8 layers of cations thick, at its crystal's own lattice, with 3 × (O added as a peroxide) on each face of the cell", "what_changes": "the compound", "about": "These values are gathered from the members' own records, and the series may have further members that aren't given here. A pair of members is compared in the methods that have both. The methods disagree on it if two put it in opposite orders, each by more than any stated margin, and it's otherwise too close to tell if one is within that margin. Signs are counted likewise. A percentage is null where the mean size is within the margin. Agreement between methods doesn't show that they're right.", "quantities": [{"quantity": "the mean surface energy of its two faces, against free O2 at 0 K, in J/m²", "methods_and_checks": ["Single points, in VASP unless another code is named, on r²SCAN+rVV10 structures that the learned potential PET-MAD searched, at 0 K with static nuclei. One-shot HSE06 is HSE06's energy and levels on r²SCAN+rVV10's orbitals, without self-consistency. It hasn't been checked against measurements. A search with twice the effort, from another seed, found a lower form, by over 0.02 J/m², in 3 of 34 films with an ending or moved ions that keep their phase. The largest gain was 0.09 J/m², or 8% of their mean surface energy. The records give the forms so found, but a film with no such start may have missed as much."], "members": [{"member": "HfO2", "r²SCAN+rVV10": 2.454, "r²SCAN": 2.37, "PBEsol": 2.053, "LDA": 1.845, "one-shot HSE06": 2.418}, {"member": "ZrO2", "r²SCAN+rVV10": 2.237, "r²SCAN": 2.161, "PBEsol": 1.844, "LDA": 1.651, "one-shot HSE06": 2.221}, {"member": "Hf0.5Zr0.5O2", "r²SCAN+rVV10": 2.35, "r²SCAN": 2.265, "PBEsol": 1.952, "LDA": 1.766, "one-shot HSE06": 2.323}], "agreement": {"margin": 0.02, "all methods": {"on_each_member's_sign": {"agree": 3, "disagree": 0}, "on_each_pair's_order": {"agree": 3, "disagree": 0}}, "r²SCAN against r²SCAN+rVV10": {"on_each_member's_sign": {"agree": 3, "disagree": 0}, "on_each_pair's_order": {"agree": 3, "disagree": 0}, "mean_difference": -0.0817, "mean_absolute_difference_as_percent_of_the_mean_size": 3.5, "mean_absolute_difference_in_changes_between_members_as_percent_of_their_mean_size": 4.1}, "PBEsol against r²SCAN+rVV10": {"on_each_member's_sign": {"agree": 3, "disagree": 0}, "on_each_pair's_order": {"agree": 3, "disagree": 0}, "mean_difference": -0.397, "mean_absolute_difference_as_percent_of_the_mean_size": 16.9, "mean_absolute_difference_in_changes_between_members_as_percent_of_their_mean_size": 3.7}, "LDA against r²SCAN+rVV10": {"on_each_member's_sign": {"agree": 3, "disagree": 0}, "on_each_pair's_order": {"agree": 3, "disagree": 0}, "mean_difference": -0.593, "mean_absolute_difference_as_percent_of_the_mean_size": 25.3, "mean_absolute_difference_in_changes_between_members_as_percent_of_their_mean_size": 11.5}, "one-shot HSE06 against r²SCAN+rVV10": {"on_each_member's_sign": {"agree": 3, "disagree": 0}, "on_each_pair's_order": {"agree": 3, "disagree": 0}, "mean_difference": -0.0263, "mean_absolute_difference_as_percent_of_the_mean_size": 1.1, "mean_absolute_difference_in_changes_between_members_as_percent_of_their_mean_size": 9.2}}}, {"quantity": "the film's energy over the compound's usual crystal, against free O2 at 0 K, in meV per cation", "methods_and_checks": ["Single points, in VASP unless another code is named, on r²SCAN+rVV10 structures that the learned potential PET-MAD searched, at 0 K with static nuclei. One-shot HSE06 is HSE06's energy and levels on r²SCAN+rVV10's orbitals, without self-consistency. It hasn't been checked against measurements. A search with twice the effort, from another seed, found a lower form, by over 0.02 J/m², in 3 of 34 films with an ending or moved ions that keep their phase. The largest gain was 0.09 J/m², or 8% of their mean surface energy. The records give the forms so found, but a film with no such start may have missed as much."], "members": [{"member": "HfO2", "r²SCAN+rVV10": 725.1, "r²SCAN": 700.3, "PBEsol": 606.7, "LDA": 545.2, "one-shot HSE06": 714.4}, {"member": "ZrO2", "r²SCAN+rVV10": 672.6, "r²SCAN": 649.7, "PBEsol": 554.5, "LDA": 496.3, "one-shot HSE06": 667.7}, {"member": "Hf0.5Zr0.5O2", "r²SCAN+rVV10": 700.8, "r²SCAN": 675.4, "PBEsol": 581.8, "LDA": 526.5, "one-shot HSE06": 692.5}], "agreement": {"margin": 3.0, "all methods": {"on_each_member's_sign": {"agree": 3, "disagree": 0}, "on_each_pair's_order": {"agree": 3, "disagree": 0}}, "r²SCAN against r²SCAN+rVV10": {"on_each_member's_sign": {"agree": 3, "disagree": 0}, "on_each_pair's_order": {"agree": 3, "disagree": 0}, "mean_difference": -24.4, "mean_absolute_difference_as_percent_of_the_mean_size": 3.5, "mean_absolute_difference_in_changes_between_members_as_percent_of_their_mean_size": 4.8}, "PBEsol against r²SCAN+rVV10": {"on_each_member's_sign": {"agree": 3, "disagree": 0}, "on_each_pair's_order": {"agree": 3, "disagree": 0}, "mean_difference": -118.0, "mean_absolute_difference_as_percent_of_the_mean_size": 16.9, "mean_absolute_difference_in_changes_between_members_as_percent_of_their_mean_size": 1.7}, "LDA against r²SCAN+rVV10": {"on_each_member's_sign": {"agree": 3, "disagree": 0}, "on_each_pair's_order": {"agree": 3, "disagree": 0}, "mean_difference": -177.0, "mean_absolute_difference_as_percent_of_the_mean_size": 25.3, "mean_absolute_difference_in_changes_between_members_as_percent_of_their_mean_size": 10.7}, "one-shot HSE06 against r²SCAN+rVV10": {"on_each_member's_sign": {"agree": 3, "disagree": 0}, "on_each_pair's_order": {"agree": 3, "disagree": 0}, "mean_difference": -7.97, "mean_absolute_difference_as_percent_of_the_mean_size": 1.1, "mean_absolute_difference_in_changes_between_members_as_percent_of_their_mean_size": 11.0}}}, {"quantity": "the film's gap, in eV", "methods_and_checks": ["Single points, in VASP unless another code is named, on r²SCAN+rVV10 structures that the learned potential PET-MAD searched, at 0 K with static nuclei. One-shot HSE06 is HSE06's energy and levels on r²SCAN+rVV10's orbitals, without self-consistency. The crystals' ionisation energies in HSE06, one-shot or self-consistent, against 9 from photoemission on oxides and GaN: 7% off on average (our mark is 10%), and 3 are too large in size; the changes between them are 71% off (mark 50%), and 24 of 27 go the right way. This missed our marks. A search with twice the effort, from another seed, found a lower form, by over 0.02 J/m², in 3 of 34 films with an ending or moved ions that keep their phase. The largest gain was 0.09 J/m², or 8% of their mean surface energy. The records give the forms so found, but a film with no such start may have missed as much. One-shot gaps are wider than self-consistent ones by 10% in TiO2, 32% in CeO2, and within 5% of them in our other compounds that had both."], "members": [{"member": "HfO2", "r²SCAN+rVV10": 3.65, "one-shot HSE06": 5.13}, {"member": "ZrO2", "r²SCAN+rVV10": 3.33, "one-shot HSE06": 4.66}, {"member": "Hf0.5Zr0.5O2", "r²SCAN+rVV10": 3.02, "one-shot HSE06": 4.45}], "agreement": {"margin": 0.05, "one-shot HSE06 against r²SCAN+rVV10": {"on_each_member's_sign": {"agree": 3, "disagree": 0}, "on_each_pair's_order": {"agree": 3, "disagree": 0}, "mean_difference": 1.41, "mean_absolute_difference_as_percent_of_the_mean_size": 42.4, "mean_absolute_difference_in_changes_between_members_as_percent_of_their_mean_size": 23.8}}}, {"quantity": "the crystal's ionisation energy through the film's faces, as their mean, in eV", "methods_and_checks": ["Single points, in VASP unless another code is named, on r²SCAN+rVV10 structures that the learned potential PET-MAD searched, at 0 K with static nuclei. One-shot HSE06 is HSE06's energy and levels on r²SCAN+rVV10's orbitals, without self-consistency. The crystals' ionisation energies in HSE06, one-shot or self-consistent, against 9 from photoemission on oxides and GaN: 7% off on average (our mark is 10%), and 3 are too large in size; the changes between them are 71% off (mark 50%), and 24 of 27 go the right way. This missed our marks. A search with twice the effort, from another seed, found a lower form, by over 0.02 J/m², in 3 of 34 films with an ending or moved ions that keep their phase. The largest gain was 0.09 J/m², or 8% of their mean surface energy. The records give the forms so found, but a film with no such start may have missed as much. One-shot gaps are wider than self-consistent ones by 10% in TiO2, 32% in CeO2, and within 5% of them in our other compounds that had both."], "members": [{"member": "HfO2", "r²SCAN+rVV10": 7.99, "one-shot HSE06": 8.72}, {"member": "ZrO2", "r²SCAN+rVV10": 7.89, "one-shot HSE06": 8.62}, {"member": "Hf0.5Zr0.5O2", "r²SCAN+rVV10": 8.17, "one-shot HSE06": 8.91}], "agreement": {"margin": 0.05, "one-shot HSE06 against r²SCAN+rVV10": {"on_each_member's_sign": {"agree": 3, "disagree": 0}, "on_each_pair's_order": {"agree": 3, "disagree": 0}, "mean_difference": 0.733, "mean_absolute_difference_as_percent_of_the_mean_size": 9.1, "mean_absolute_difference_in_changes_between_members_as_percent_of_their_mean_size": 3.6}}}, {"quantity": "the energy of the change from the bare film, against free O2 at 0 K, in eV for each (O added as a peroxide)", "methods_and_checks": ["Single points, in VASP unless another code is named, on r²SCAN+rVV10 structures that the learned potential PET-MAD searched, at 0 K with static nuclei. One-shot HSE06 is HSE06's energy and levels on r²SCAN+rVV10's orbitals, without self-consistency. It hasn't been checked against measurements. A search with twice the effort, from another seed, found a lower form, by over 0.02 J/m², in 3 of 34 films with an ending or moved ions that keep their phase. The largest gain was 0.09 J/m², or 8% of their mean surface energy. The records give the forms so found, but a film with no such start may have missed as much."], "members": [{"member": "HfO2", "r²SCAN+rVV10": 0.436, "r²SCAN": 0.557, "PBEsol": 0.412, "LDA": 0.099, "one-shot HSE06": 0.711}, {"member": "ZrO2", "r²SCAN+rVV10": 0.421, "r²SCAN": 0.536, "PBEsol": 0.378, "LDA": 0.07, "one-shot HSE06": 0.68}, {"member": "Hf0.5Zr0.5O2", "r²SCAN+rVV10": 0.434, "r²SCAN": 0.548, "PBEsol": 0.398, "LDA": 0.101, "one-shot HSE06": 0.699}], "agreement": {"margin": 0.03, "all methods": {"on_each_member's_sign": {"agree": 3, "disagree": 0}, "on_each_pair's_order": {"agree": 0, "disagree": 0, "too_close_to_tell": 3}}, "r²SCAN against r²SCAN+rVV10": {"on_each_member's_sign": {"agree": 3, "disagree": 0}, "on_each_pair's_order": {"agree": 0, "disagree": 0, "too_close_to_tell": 3}, "mean_difference": 0.117, "mean_absolute_difference_as_percent_of_the_mean_size": 27.1, "mean_absolute_difference_in_changes_between_members_as_percent_of_their_mean_size": null}, "PBEsol against r²SCAN+rVV10": {"on_each_member's_sign": {"agree": 3, "disagree": 0}, "on_each_pair's_order": {"agree": 0, "disagree": 0, "too_close_to_tell": 3}, "mean_difference": -0.0343, "mean_absolute_difference_as_percent_of_the_mean_size": 8.0, "mean_absolute_difference_in_changes_between_members_as_percent_of_their_mean_size": null}, "LDA against r²SCAN+rVV10": {"on_each_member's_sign": {"agree": 3, "disagree": 0}, "on_each_pair's_order": {"agree": 0, "disagree": 0, "too_close_to_tell": 3}, "mean_difference": -0.34, "mean_absolute_difference_as_percent_of_the_mean_size": 79.1, "mean_absolute_difference_in_changes_between_members_as_percent_of_their_mean_size": null}, "one-shot HSE06 against r²SCAN+rVV10": {"on_each_member's_sign": {"agree": 3, "disagree": 0}, "on_each_pair's_order": {"agree": 0, "disagree": 0, "too_close_to_tell": 3}, "mean_difference": 0.266, "mean_absolute_difference_as_percent_of_the_mean_size": 61.9, "mean_absolute_difference_in_changes_between_members_as_percent_of_their_mean_size": null}}}, {"quantity": "the mean surface stress, in N/m", "methods_and_checks": ["Single points, in VASP unless another code is named, on r²SCAN+rVV10 structures that the learned potential PET-MAD searched, at 0 K with static nuclei. One-shot HSE06 is HSE06's energy and levels on r²SCAN+rVV10's orbitals, without self-consistency. It hasn't been checked against measurements. A search with twice the effort, from another seed, found a lower form, by over 0.02 J/m², in 3 of 34 films with an ending or moved ions that keep their phase. The largest gain was 0.09 J/m², or 8% of their mean surface energy. The records give the forms so found, but a film with no such start may have missed as much."], "members": [{"member": "HfO2", "r²SCAN+rVV10": -2.47}, {"member": "ZrO2", "r²SCAN+rVV10": -2.25}, {"member": "Hf0.5Zr0.5O2", "r²SCAN+rVV10": -1.75}]}]}